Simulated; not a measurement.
{"formula": "Zn2GeF8", "space_group": "C2/m", "property": "electronic permittivity and Born charges", "method": {"name": "HSE06 perturbation theory, with the ions held, on the structure from r²SCAN", "program": "dft", "known_error": "In our tests of HSE06 on 19 crystals without moments, the electronic permittivity was typically 2% from the measured one, and at worst 35% too low."}, "notes": ["The indices and the reflectance, at normal incidence, hold well below the gap and above the vibrations, and the polarisability is by Clausius and Mossotti's relation. A single permittivity is a mean over directions, and the single index and the reflectance follow from the mean electronic permittivity. The principal indices are listed lowest first, and the birefringence is their spread.", "Tensors have x along a and y in the plane of a and b, and a Born tensor is that of the atom at its site's listed position, with a row for each direction of the field. An element's sites are numbered in the structure's order.", "The structure's stability wasn't tested in HSE06.", "The remaining notes are on the crystal's structure and ground state.", "The gap of a halide in r²SCAN is typically 25 to 35% too narrow, by our tests."], "structure": {"cell": {"a": 8.918, "b": 6.625, "c": 4.235, "beta": 90.51}, "sites": [["Zn", "4i", 0.3775, 0, 0.7498], ["Ge", "2a", 0, 0, 0], ["F", "4i", 0.1582, 0, 0.737], ["F", "4i", 0.3986, 0, 0.2568], ["F", "8j", 0.0961, 0.1926, 0.223]], "relaxed_in": "r²SCAN", "starting_structure": "a calculated one from the Alexandria database"}, "values": {"electronic_permittivity": 2.25, "refractive_index": 1.5, "principal_refractive_indices": [1.491, 1.502, 1.504], "birefringence": 0.013, "reflectance_below_the_gap": 0.04, "electronic_polarisability_Å3_per_formula_unit": 8.77, "electronic_permittivity_tensor": [[2.25, 0, -0.02], [0, 2.26, 0], [-0.02, 0, 2.23]], "born_charges_e": [{"site": "Zn", "mean": 2.36, "tensor": [[2.35, 0, 0], [0, 2.37, 0], [-0.1, 0, 2.35]]}, {"site": "Ge", "mean": 3.8, "tensor": [[3.88, 0, -0.26], [0, 4.02, 0], [0.05, 0, 3.51]]}, {"site": "F1", "mean": -1.05, "tensor": [[-1.64, 0, 0.34], [0, -0.66, 0], [0.32, 0, -0.86]]}, {"site": "F2", "mean": -1.13, "tensor": [[-1.04, 0, 0.02], [0, -0.73, 0], [0.06, 0, -1.6]]}, {"site": "F3", "mean": -1.04, "tensor": [[-0.81, -0.23, -0.11], [-0.29, -1.49, -0.28], [-0.15, -0.27, -0.82]]}]}, "ground_state": {"method": "r²SCAN", "program": "dft", "energy_above_hull_meV_per_atom": 64, "magnetic_order": "none"}, "run_times": {"this_property": ["HSE06 single point (11 atoms, 24 k-points): 11 s on 16 vCPUs (Intel Xeon).", "HSE06 DFPT permittivity and Born charges with their ground state (11 atoms, 24 k-points, further k-points of its own for the field's response): 36 s on 16 vCPUs (Intel Xeon).", "Together these used 13 vCPU-minutes."]}}